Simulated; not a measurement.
{"formula": "ScCu", "space_group": "Pm-3m", "property": "relaxed structure and ground state", "method": {"name": "PBE0", "program": "dft", "in_general": "The crystal is relaxed with density functional theory in a plane-wave PAW code, using PBE0, a hybrid functional with a quarter of exact exchange, with spin. DFT starts from a learned potential's guess (PET-MAD or PET-OMat) where that lies near the starting structure, and from the starting structure too where the guess goes far. A few collinear magnetic orders are tried wherever a moment survives, and the relaxation keeps the starting symmetry unless such an order lowers it. All this is at 0 K, for perfectly ordered crystals, without zero-point energy, spin–orbit coupling, a Hubbard U or long-range dispersion forces. Here r²SCAN relaxes each crystal first and searches its magnetic orders. PBE0 then relaxes it again on a coarser k-mesh, and its energy is corrected to the usual mesh by the change that r²SCAN shows between the two. In HSE06, where we tested it, that leaves an error of about 2 meV per atom in an insulator, and up to 20 in a metal. Where both functionals give a crystal no moments and a gap of over 0.15 eV, and r²SCAN shows that the coarser mesh displaces its structure, that is corrected in the same way."}, "notes": ["PBE0 began from r²SCAN's result, and ran on a coarser k-mesh. Its energy is corrected to the usual mesh by the change that r²SCAN shows between the two, which in a metal leaves it uncertain by 5 to 20 meV per atom."], "values": {"volume_Å3_per_atom": 17.37, "density_g_per_cm3": 5.19, "formation_energy_eV_per_atom": -0.239, "band_gap_eV": 0.0, "magnetic_order": "none"}, "structure": {"cell": {"a": 3.263}, "sites": [["Sc", "1a", 0, 0, 0], ["Cu", "1b", 0.5, 0.5, 0.5]], "relaxed_in": "PBE0", "starting_structure": "a measured one from the Crystallography Open Database", "before_relaxation": {"space_group": "Pm-3m", "cell": {"a": 3.256}, "sites": [["Sc", "1a", 0, 0, 0], ["Cu", "1b", 0.5, 0.5, 0.5]]}}, "measured": ["Measured at an unlisted temperature: a = 3.256 Å (Transactions of the Metallurgical Society of AIME 224, 1082, 1962; COD 1523972). The relaxed volume is 0.7% larger."], "notes_on_the_results": {"notes": ["Relaxed ScCu: space group Pm-3m, 2 atoms in the primitive cell, 17.37 Å³ per atom, 5.19 g/cm³", "Neighbours: Sc has 8 Cu at 2.83 Å and 6 Sc at 3.26 Å. Cu has 8 Sc at 2.83 Å and 6 Cu at 3.26 Å.", "Formation energy: −0.239 eV per atom, from hcp Sc (space group P6_3/mmc, ferromagnetic in the lowest state that our search found in PBE0, unlike the real metal) and fcc Cu (space group Fm-3m).", "Magnetism: no moments. No lower state with moments came from a search in r²SCAN.", "r²SCAN had relaxed the crystal to 16.95 Å³ per atom.", "Band gap (PBE0): none, so it is a metal."]}, "run_times": {"this_calculation": ["r²SCAN single point, 11 runs: from 3 s (2 atoms, 1,458 k-points, light settings) to 7 s (2 atoms, 6,912 k-points) on 4 vCPUs, summing to 57 s.", "r²SCAN relaxation (2 atoms, 2,916 k-points, 5 steps): 4 s on 4 vCPUs (Intel Xeon 6975P-C).", "r²SCAN relaxation (2 atoms, 6,912 k-points, 4 steps): 3 s on one H100 GPU.", "PBE0 relaxation (2 atoms, 1,372 k-points, 4 steps): 73 s on 16 vCPUs (AMD EPYC).", "Together these used 24 vCPU-minutes and 3 s of an H100."]}}